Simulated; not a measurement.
{"formula": "Au2O(SeO3)2", "space_group": "Pba2", "property": "phonon spectrum", "method": {"name": "harmonic phonons by finite displacements in r²SCAN+rVV10", "program": "The DFT code for the forces and phonopy 4.13 for the interpolation, with our own scripts for the force constants and sums", "known_error": "In our tests of r²SCAN on insulators without moments, the highest optical frequency at Γ, without any longitudinal shift, was typically 1.3% from the measured one (91 crystals) and the entropy at 298 K 1.2% (62), with nine in ten within about 6 and 4%, but one soft polar mode was 30% too low."}, "notes": ["The force constants are from frozen waves at 8 distinct wavevectors, on a superlattice that is at least 7 Å across. One 10.5 Å across wasn't run, since it might have passed our limits on one calculation's memory, time or number of runs.", "The LO–TO splitting is from Born charges and ε∞ found by perturbation theory with r²SCAN.", "The optical frequencies at Γ are without the shift of the longitudinal modes.", "The sums over the modes are given whether or not the crystal survives to each temperature, and leave out anharmonicity and thermal expansion.", "An instability between the calculated wavevectors could be missed, as could a weak one to a uniform strain.", "The Debye temperature is that of a Debye spectrum with the same mean frequency, and can lie far from the usual one, which rests on the sound waves.", "The dispersion's lines are in the reciprocal axes of the conventional cell, and run from Γ up to the wave that doubles the primitive cell. A point with * is interpolated, which is least sure for the lowest branches, and can make a real mode imaginary. At ζ = 0 the longitudinal modes have their shift for that direction. On a superlattice under 10 Å across, a low mode with * can be off by half or more, as one was in our test of HfVGe. Here the interpolation may well make the lowest modes too soft.", "Wavevectors q are in the reciprocal axes of the conventional cell.", "The values leave out spin–orbit coupling.", "The remaining notes are on the crystal's structure and ground state.", "In our tests on compounds of Rh, Ir, Pd, Pt or Au with oxygen or a halogen, the gap in r²SCAN+rVV10 was typically 30 to 50% narrower than HSE06's, which may itself be too wide."], "caution": "Some of these results are doubtful; see the notes after them.", "values": {"has_imaginary_modes": false, "highest_frequency_cm-1": 811, "optical_frequencies_at_gamma_cm-1": [46, 46, 63, 64, 78, 87, 97, 114, 115, 134, 134, 145, 149, 152, 162, 164, 166, 188, 189, 192, 195, 209, 226, 231, 251, 252, 262, 263, 267, 277, 286, 333, 336, 336, 362, 466, 473, 474, 480, 501, 505, 529, 532, 537, 558, 562, 572, 581, 584, 598, 601, 658, 660, 680, 702, 704, 717, 735, 772, 797, 801, 802, 804], "highest_longitudinal_frequency_at_gamma_cm-1": 811, "frequencies_at_zone_boundary_cm-1": {"q = (0, 1/2, 0)": [18, 18, 36, 36, 61, 61, 76, 76, 89, 89, 106, 106, 122, 122, 139, 139, 166, 166, 175, 175, 193, 193, 195, 195, 214, 214, 237, 237, 261, 261, 263, 263, 283, 283, 336, 336, 355, 355, 469, 469, 478, 478, 511, 511, 517, 517, 552, 552, 570, 570, 582, 582, 600, 600, 674, 674, 700, 700, 724, 724, 772, 772, 800, 800, 803, 803], "q = (0, 0, 1/2)": [22, 26, 44, 62, 67, 69, 79, 90, 92, 100, 111, 133, 137, 143, 145, 146, 153, 162, 165, 169, 184, 188, 194, 197, 219, 228, 231, 253, 254, 258, 264, 265, 268, 280, 328, 329, 336, 348, 466, 470, 474, 479, 492, 495, 523, 524, 543, 558, 578, 590, 598, 600, 605, 605, 652, 653, 679, 699, 704, 708, 726, 742, 792, 793, 806, 809], "q = (1/2, 0, 0)": [29, 29, 51, 51, 61, 61, 69, 69, 80, 80, 98, 98, 130, 130, 144, 144, 150, 150, 166, 166, 180, 180, 198, 198, 218, 218, 238, 238, 264, 264, 274, 274, 295, 295, 329, 329, 350, 350, 466, 466, 476, 476, 498, 498, 532, 532, 554, 554, 562, 562, 585, 585, 605, 605, 659, 659, 688, 688, 722, 722, 778, 778, 798, 798, 803, 803], "q = (1/2, 1/2, 0)": [34, 34, 48, 48, 57, 57, 65, 65, 96, 96, 103, 103, 120, 120, 126, 126, 158, 158, 174, 174, 189, 189, 189, 189, 216, 216, 238, 238, 262, 262, 275, 275, 298, 298, 328, 328, 350, 350, 466, 466, 474, 474, 511, 511, 517, 517, 554, 554, 570, 570, 583, 583, 604, 604, 674, 674, 684, 684, 717, 717, 777, 777, 799, 799, 802, 802], "q = (0, 1/2, 1/2)": [42, 42, 49, 49, 66, 66, 80, 80, 89, 89, 121, 121, 141, 141, 144, 144, 161, 161, 167, 167, 193, 193, 197, 197, 218, 218, 241, 241, 257, 257, 262, 262, 276, 276, 330, 330, 342, 342, 468, 468, 475, 475, 504, 504, 509, 509, 553, 553, 588, 588, 597, 597, 605, 605, 672, 672, 685, 685, 713, 713, 719, 719, 800, 800, 802, 802], "q = (1/2, 0, 1/2)": [51, 51, 60, 60, 73, 73, 75, 75, 85, 85, 107, 107, 127, 127, 150, 150, 159, 159, 161, 161, 183, 183, 195, 195, 223, 223, 242, 242, 261, 261, 268, 268, 290, 290, 329, 329, 340, 340, 464, 464, 473, 473, 490, 490, 524, 524, 560, 560, 579, 579, 601, 601, 601, 601, 652, 652, 686, 686, 714, 714, 741, 741, 791, 791, 806, 806], "q = (1/2, 1/2, 1/2)": [54, 54, 55, 55, 70, 70, 72, 72, 88, 88, 114, 114, 130, 130, 140, 140, 158, 158, 167, 167, 188, 188, 190, 190, 223, 223, 240, 240, 259, 259, 270, 270, 292, 292, 327, 327, 340, 340, 464, 464, 472, 472, 504, 504, 508, 508, 559, 559, 589, 589, 595, 595, 601, 601, 672, 672, 677, 677, 712, 712, 735, 735, 800, 800, 800, 800]}, "dispersion_cm-1": {"(ζ, 0, 0)": {"ζ = 0": [0, 0, 0, 46, 46, 63, 64, 78, 87, 97, 114, 115, 134, 134, 145, 149, 152, 163, 164, 166, 188, 189, 192, 195, 209, 227, 231, 251, 252, 263, 265, 270, 277, 286, 334, 336, 336, 362, 465, 473, 474, 480, 502, 505, 529, 532, 537, 558, 561, 573, 581, 584, 598, 615, 658, 660, 702, 704, 717, 717, 772, 783, 797, 801, 802, 804], "ζ = 1/4*": [12, 28, 39, 42, 48, 60, 67, 76, 77, 90, 111, 113, 130, 136, 139, 149, 149, 159, 161, 167, 181, 184, 194, 204, 208, 226, 229, 245, 258, 263, 272, 276, 284, 288, 330, 334, 342, 358, 466, 471, 473, 477, 500, 503, 530, 532, 546, 551, 565, 574, 578, 585, 600, 612, 659, 659, 694, 695, 719, 720, 774, 781, 796, 801, 802, 804], "ζ = 1/2": [29, 29, 51, 51, 61, 61, 69, 69, 80, 80, 98, 98, 130, 130, 144, 144, 150, 150, 166, 166, 180, 180, 198, 198, 218, 218, 238, 238, 264, 264, 274, 274, 295, 295, 329, 329, 350, 350, 466, 466, 476, 476, 498, 498, 532, 532, 554, 554, 562, 562, 585, 585, 605, 605, 659, 659, 688, 688, 722, 722, 778, 778, 798, 798, 803, 803]}, "(0, ζ, 0)": {"ζ = 0": [0, 0, 0, 46, 46, 63, 64, 78, 87, 97, 114, 115, 134, 134, 145, 149, 152, 162, 165, 166, 188, 189, 192, 195, 210, 226, 231, 251, 258, 262, 263, 267, 278, 286, 333, 336, 349, 362, 465, 474, 474, 480, 501, 505, 529, 534, 537, 558, 562, 572, 581, 584, 600, 601, 660, 680, 702, 704, 713, 735, 772, 772, 797, 802, 802, 804], "ζ = 1/4*": [8, 19, 30, 31, 56, 62, 69, 78, 85, 96, 111, 115, 123, 127, 139, 146, 160, 165, 171, 172, 190, 192, 193, 196, 209, 223, 230, 247, 259, 262, 262, 265, 280, 285, 334, 337, 350, 360, 467, 472, 476, 479, 503, 508, 521, 527, 545, 556, 565, 572, 581, 583, 600, 601, 665, 679, 700, 702, 717, 732, 772, 772, 798, 802, 802, 804], "ζ = 1/2": [18, 18, 36, 36, 61, 61, 76, 76, 89, 89, 106, 106, 122, 122, 139, 139, 166, 166, 175, 175, 193, 193, 195, 195, 214, 214, 237, 237, 261, 261, 263, 263, 283, 283, 336, 336, 355, 355, 469, 469, 478, 478, 511, 511, 517, 517, 552, 552, 570, 570, 582, 582, 600, 600, 674, 674, 700, 700, 724, 724, 772, 772, 800, 800, 803, 803]}, "(0, 0, ζ)": {"ζ = 0": [0, 0, 0, 46, 46, 63, 64, 78, 87, 97, 114, 115, 134, 134, 145, 149, 152, 162, 164, 166, 189, 189, 192, 195, 209, 226, 231, 252, 254, 262, 263, 267, 277, 286, 333, 336, 336, 362, 465, 473, 476, 480, 501, 505, 529, 532, 538, 558, 561, 572, 584, 598, 601, 603, 658, 660, 680, 704, 706, 717, 735, 772, 797, 801, 802, 811], "ζ = 1/4*": [7, 17, 37, 49, 55, 64, 75, 84, 90, 97, 113, 124, 138, 139, 142, 145, 160, 161, 165, 165, 187, 189, 193, 195, 214, 227, 232, 252, 254, 262, 264, 265, 273, 283, 330, 332, 336, 355, 466, 471, 476, 477, 496, 500, 526, 528, 541, 558, 570, 584, 595, 598, 602, 602, 655, 657, 679, 703, 707, 710, 731, 754, 795, 796, 804, 810], "ζ = 1/2": [22, 26, 44, 62, 67, 69, 79, 90, 92, 100, 111, 133, 137, 143, 145, 146, 153, 162, 165, 169, 184, 188, 194, 197, 219, 228, 231, 253, 254, 258, 264, 265, 268, 280, 328, 329, 336, 348, 466, 470, 474, 479, 492, 495, 523, 524, 543, 558, 578, 590, 598, 600, 605, 605, 652, 653, 679, 699, 704, 708, 726, 742, 792, 793, 806, 809]}}, "density_of_states": {"bin_width_cm-1": 50, "percent_of_modes": [5, 11, 9, 12, 6, 9, 5, 1, 0, 7, 5, 9, 3, 6, 5, 4, 3]}, "mean_frequency_cm-1": 365, "mean_frequency_by_element_cm-1": {"Au": 148, "Se": 248, "O": 461}, "debye_temperature_of_the_mean_frequency_K": 701, "widest_gap_cm-1": 102, "branch_groups": [{"branches": 34, "range_cm-1": [0, 298], "kinetic_energy_percent": {"O": 40, "Au": 32, "Se": 28}}, {"branches": 4, "range_cm-1": [326, 362], "kinetic_energy_percent": {"O": 86}}, {"branches": 4, "range_cm-1": [464, 480], "kinetic_energy_percent": {"O": 95}}, {"branches": 12, "range_cm-1": [490, 615], "kinetic_energy_percent": {"O": 88}}, {"branches": 8, "range_cm-1": [652, 783], "kinetic_energy_percent": {"O": 88, "Se": 11}}, {"branches": 4, "range_cm-1": [791, 811], "kinetic_energy_percent": {"O": 92}}], "zero_point_energy_meV_per_atom": 67.9, "vibrational_free_energy_meV_per_atom": {"50 K": 67, "100 K": 65, "200 K": 53, "298 K": 33, "600 K": -61, "1000 K": -242}, "vibrational_entropy_J_per_K_mol_atoms": {"50 K": 2.9, "100 K": 7.4, "200 K": 15.6, "298 K": 22.3, "600 K": 37.0, "1000 K": 49.1}, "isochoric_heat_capacity_J_per_K_mol_atoms": {"50 K": 4.4, "100 K": 8.9, "200 K": 15.0, "298 K": 18.7, "600 K": 22.9, "1000 K": 24.1}, "isochoric_specific_heat_at_298_K_J_per_g_K": 0.309, "mean_on_site_force_constant_N_per_m": {"Au": 459, "Se": 478, "O": 246}, "rms_displacement_along_one_axis_at_298_K_Å": null, "rms_displacement_along_one_axis_at_0_K_Å": null, "rms_displacement_by_axis_at_298_K_Å": null}, "structure": {"cell": {"a": 6.911, "b": 11.419, "c": 3.977}, "sites": [["Au", "4c", 0.1927, 0.0645, 0], ["Se", "4c", 0.1059, 0.3271, 0.2644], ["O", "2a", 0, 0, 0.6879], ["O", "4c", 0.0324, 0.2107, 0.0148], ["O", "4c", 0.1223, 0.6247, 0.3614], ["O", "4c", 0.1587, 0.4173, 0.9298]], "relaxed_in": "r²SCAN+rVV10", "starting_structure": "a calculated one from the Materials Project"}, "ground_state": {"method": "r²SCAN+rVV10", "program": "dft", "energy_above_hull_meV_per_atom": 5, "magnetic_order": "none"}, "notes_on_the_results": {"notes": ["No mode is imaginary at the wavevectors that were calculated. Between them the interpolation dips to 7i cm⁻¹ in a few modes, which is probably its own error. Calculated directly at q = (0, 0, 1/6), where it gave 7i, the lowest mode is 13 cm⁻¹.", "The zone's boundary is listed only where a wave doubles the cell. The softest mode there has 56% of its kinetic energy on Au, 26% on Se and 19% on O, and moves the atoms mostly along c.", "The displacements are unsettled and may be far off, and the sums at 50 to 200 K are less sure than the rest, since they rest on the longest waves, which the interpolation makes too soft."]}, "run_times": {"this_property": ["r²SCAN+rVV10 single point, 171 runs: from 19 s (22 atoms, 96 k-points) to 2.9 min (132 atoms, 12 k-points) on 16 vCPUs (AMD EPYC), summing to 2.8 h.", "r²SCAN+rVV10 single point (22 atoms, 72 k-points): 42 s on 4 vCPUs (AMD EPYC).", "r²SCAN DFPT permittivity and Born charges with their ground state (22 atoms, 48 k-points, further k-points of its own for the field's response): 75 s on 16 vCPUs (AMD EPYC).", "phonopy, phonon spectrum and thermal properties from given force constants (22 atoms): 4 s on 4 vCPUs (AMD EPYC).", "phonopy, phonon density of states from given force constants (22 atoms): 3 s on 4 vCPUs (AMD EPYC).", "phonopy, phonon dispersion from given force constants (22 atoms): 2 s on 4 vCPUs (AMD EPYC).", "Together these used 44 vCPU-hours."]}}